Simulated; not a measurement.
{"material": "A free film of rutile (P4₂/mnm) SnO2 with (110) faces, 6 layers of cations thick, in a 2×1 cell, at its crystal's own lattice, bare, doped with 1 × (1 Ge for Sn) in the cell", "series": ["A free film of rutile (P4₂/mnm) SnO2 with (110) faces, 6 layers of cations thick, in a 2×1 cell, at its crystal's own lattice, bare, doped with 1 × (a dopant's neutral group) in the cell. What changes is the dopant.", "A free film of a compound in the phase rutile (P4₂/mnm) with (110) faces, 6 layers of cations thick, in a 2×1 cell, at its crystal's own lattice, bare, doped with 1 × (1 Ge for the host's cation) in the cell. What changes is the compound."], "method": "Plane-wave PAW DFT in VASP 6.6.1, with static nuclei and a 600 eV cutoff, on a neutral periodic film of Sn23GeO48 with 14 Å of vacuum and a dipole correction. It was cut from the crystal's r²SCAN+rVV10 structure (indexed on a cell of 4.748, 4.748 and 3.201 Å at 90.0°, 90.0° and 90.0°), with a face of 6.401 × 6.715 Å at 90.0°. Energies are on a 2×2 k-mesh that is shifted off Γ. Levels are on a 3×4 one with Γ, which can miss a band's edge, and so are HSE06's energies, as differences from r²SCAN+rVV10's. One-shot HSE06 is HSE06's energy and levels on r²SCAN+rVV10's orbitals, without self-consistency. There is no vibrational energy, substrate or electrode. The cell has 24 cation sites, 4 in each layer, so the dopants aren't dilute. At each depth the learned potential PET-MAD, with an electrostatic term of ours, searched their sites and surroundings, from the undoped film's r²SCAN+rVV10 structure. The dopants stay in the named layers of cations, or for an anion beside them, and anything that only balances their charge may lie about a layer further. The middle is only 2 layers under a face's, so it isn't the bulk. It is both central layers, which dopants may share, so the sign of the vacuum's step there can depend on which the search took. r²SCAN+rVV10 relaxed the lowest few, with every atom free and steps from PET-MAD, and the other functionals' values are single points on the lowest that keeps the phase, or failing that the lowest. For the solution energy the undoped film takes up 1 cation of rutile GeO2 and gives off 1 cation of rutile SnO2. By our own mark, a doped film keeps its phase if the bonds of the half of its cations that lie furthest from the dopants are, as vectors, within 0.16 Å of the undoped film's on average.", "known_errors": ["r²SCAN+rVV10's segregation energies, against 4 estimated from annealed surfaces (Y in ZrO2 and Al2O3, Ca in MgO and Mg in Al2O3): 143% off on average (our mark is 50%), and 3 are too large in size; 4 of 4 have the right sign. This missed our marks. Their trends across dopants, and the solution energies, are unchecked.", "The crystals' ionisation energies in HSE06, one-shot or self-consistent, against 9 from photoemission on oxides and GaN: 7% off on average (our mark is 10%), and 3 are too large in size; the changes between them are 71% off (mark 50%), and 24 of 27 go the right way. This missed our marks.", "A search with twice the effort, from another seed, found a lower form, by over 0.05 eV a cell, in 3 of 35 of the dopants' depths that keep their phase. The largest gain was 1.05 eV a cell, or 70% of their mean solution energy.", "In PBEsol, Quantum ESPRESSO's energies for each area differ from VASP's by 1.1% on average, in 82 of our bare films.", "On average over the 16 of our bare SnO2 films that had both, one-shot HSE06 differs from self-consistent HSE06 by 1.1% in the energy for each area, +0.05 eV (+0.6%) in the ionisation energy and +0.01 eV (+0.5%) in the gap.", "A dopant's own empty level may be further off. One-shot gaps are wider than self-consistent ones by 10% in TiO2, 32% in CeO2, and within 5% of them in our other compounds that had both.", "A doped film often has several nearly tied forms, and which is lowest can change the vacuum's step by 1 eV, or as much as its whole size."], "thickness_at_the_crystal's_density_nm": 2.01, "segregation_energy_eV_per_Ge": {"about": "The film's energy with the dopants there, over that with them in its middle.", "in the top layer": {"r²SCAN+rVV10": -0.147, "r²SCAN": -0.158, "PBEsol": -0.132, "LDA": -0.09, "one-shot HSE06": -0.136, "methods_agree_on_the_sign": "yes"}, "in the second layer": {"r²SCAN+rVV10": -0.046, "r²SCAN": -0.052, "PBEsol": -0.064, "LDA": -0.03, "one-shot HSE06": -0.038, "methods_agree_on_the_sign": "too close to tell"}}, "about_the_edges": "Against the vacuum beside each face. The film's own edges are its last filled and first empty levels, wherever in the film they lie.", "the_undoped_film's_own_edges_eV": {"r²SCAN+rVV10": {"top": {"ionisation_energy": 7.78, "electron_affinity": 6.42}, "bottom": {"ionisation_energy": 7.77, "electron_affinity": 6.42}, "gap": 1.35}, "one-shot HSE06": {"top": {"ionisation_energy": 8.64, "electron_affinity": 6.25}, "bottom": {"ionisation_energy": 8.64, "electron_affinity": 6.25}, "gap": 2.39}}, "about_the_sites": "Coordinations are Hoppe's effective ones, with their weighted bond lengths, and charges are Bader's.", "with_the_dopants": {"in the top layer": {"search": "PET-MAD relaxed 175 starts, of which 0 left the phase, and r²SCAN+rVV10 relaxed 2. Of PET-MAD's starts, 1 came from the forms that like dopants or hosts take. The others ended +0.09 eV from this one.", "r²SCAN+rVV10_change_in_the_bonds_far_from_them_A": 0.0, "that_change_in_each_layer_from_the_top_A": [0.09, 0.02, 0.01, 0.0, 0.0, 0.0], "solution_energy_eV_per_Ge": {"r²SCAN+rVV10": 0.416, "r²SCAN": 0.371, "PBEsol": 0.325, "LDA": 0.519, "one-shot HSE06": 0.475, "methods_agree_on_the_sign": "yes"}, "change_from_the_undoped_film_in_the_top's_vacuum_over_the_bottom's_eV": {"r²SCAN+rVV10": 0.22, "r²SCAN": 0.22, "PBEsol": 0.21, "LDA": 0.21}, "the_film's_own_edges_eV": {"r²SCAN+rVV10": {"top": {"ionisation_energy": 7.76, "electron_affinity": 6.75}, "bottom": {"ionisation_energy": 7.54, "electron_affinity": 6.53}, "gap": 1.01}, "one-shot HSE06": {"top": {"ionisation_energy": 8.62, "electron_affinity": 6.58}, "bottom": {"ionisation_energy": 8.41, "electron_affinity": 6.36}, "gap": 2.05}}, "r²SCAN+rVV10_sites": [{"what": "Ge", "depth_under_the_top_layer_A": 0.25, "coordination": 4.9, "bond_A": 1.898, "bader_charge_e": 2.43}]}, "in the second layer": {"search": "PET-MAD relaxed 174 starts, of which 0 left the phase, and r²SCAN+rVV10 relaxed 2. The others ended +0.13 eV from this one.", "r²SCAN+rVV10_change_in_the_bonds_far_from_them_A": 0.01, "that_change_in_each_layer_from_the_top_A": [0.04, 0.07, 0.05, 0.01, 0.01, 0.0], "solution_energy_eV_per_Ge": {"r²SCAN+rVV10": 0.517, "r²SCAN": 0.476, "PBEsol": 0.393, "LDA": 0.58, "one-shot HSE06": 0.574, "methods_agree_on_the_sign": "yes"}, "change_from_the_undoped_film_in_the_top's_vacuum_over_the_bottom's_eV": {"r²SCAN+rVV10": 0.08, "r²SCAN": 0.08, "PBEsol": 0.07, "LDA": 0.07}, "the_film's_own_edges_eV": {"r²SCAN+rVV10": {"top": {"ionisation_energy": 7.84, "electron_affinity": 6.54}, "bottom": {"ionisation_energy": 7.76, "electron_affinity": 6.45}, "gap": 1.3}, "one-shot HSE06": {"top": {"ionisation_energy": 8.72, "electron_affinity": 6.39}, "bottom": {"ionisation_energy": 8.63, "electron_affinity": 6.3}, "gap": 2.33}}, "r²SCAN+rVV10_sites": [{"what": "Ge", "depth_under_the_top_layer_A": 3.44, "coordination": 6.0, "bond_A": 1.939, "bader_charge_e": 2.53}]}, "in the middle": {"search": "PET-MAD relaxed 175 starts, of which 0 left the phase, and r²SCAN+rVV10 relaxed 2. Of PET-MAD's starts, 1 came from the forms that like dopants or hosts take. The others ended +0.08 eV from this one.", "r²SCAN+rVV10_change_in_the_bonds_far_from_them_A": 0.01, "that_change_in_each_layer_from_the_top_A": [0.01, 0.01, 0.02, 0.07, 0.02, 0.01], "solution_energy_eV_per_Ge": {"r²SCAN+rVV10": 0.563, "r²SCAN": 0.529, "PBEsol": 0.457, "LDA": 0.609, "one-shot HSE06": 0.611, "methods_agree_on_the_sign": "yes"}, "change_from_the_undoped_film_in_the_top's_vacuum_over_the_bottom's_eV": {"r²SCAN+rVV10": -0.08, "r²SCAN": -0.08, "PBEsol": -0.07, "LDA": -0.07}, "the_film's_own_edges_eV": {"r²SCAN+rVV10": {"top": {"ionisation_energy": 7.74, "electron_affinity": 6.42}, "bottom": {"ionisation_energy": 7.82, "electron_affinity": 6.49}, "gap": 1.33}, "one-shot HSE06": {"top": {"ionisation_energy": 8.61, "electron_affinity": 6.25}, "bottom": {"ionisation_energy": 8.68, "electron_affinity": 6.32}, "gap": 2.36}}, "r²SCAN+rVV10_sites": [{"what": "Ge", "depth_under_the_top_layer_A": 10.0, "coordination": 6.0, "bond_A": 1.946, "bader_charge_e": 2.52}]}}, "r²SCAN+rVV10_structure_with_the_dopants_in_the_top_layer": {"cell_A": [[6.401, 0.0, 0.0], [0.0, 6.715, 0.0], [0.0, 0.0, 33.5]], "fractional_positions": {"O": "0.9992 0.0028 0.7916; 0.4992 0.0032 0.7899; 0.7678 0.6814 0.7521; 0.2306 0.6814 0.7521; 0.2306 0.3229 0.7520; 0.7678 0.3229 0.7520; 0.4992 0.0018 0.7131; 0.9992 0.0020 0.7126; 0.9992 0.5016 0.6890; 0.4992 0.5014 0.6875; 0.7493 0.8049 0.6505; 0.2491 0.8049 0.6505; 0.7494 0.1977 0.6504; 0.2491 0.1977 0.6504; 0.9992 0.5012 0.6105; 0.4992 0.5012 0.6101; 0.4992 0.0003 0.5907; 0.9992 0.0002 0.5906; 0.2490 0.3061 0.5500; 0.7494 0.3061 0.5500; 0.2490 0.6940 0.5499; 0.7495 0.6940 0.5499; 0.4992 0.0001 0.5128; 0.9992 0.0001 0.5128; 0.9992 0.4990 0.4877; 0.4992 0.4990 0.4877; 0.7492 0.8050 0.4506; 0.2492 0.8050 0.4506; 0.7492 0.1930 0.4505; 0.2492 0.1930 0.4505; 0.4992 0.4989 0.4095; 0.9992 0.4989 0.4095; 0.9992 0.9978 0.3905; 0.4992 0.9978 0.3905; 0.2492 0.3016 0.3496; 0.7492 0.3016 0.3496; 0.2492 0.6940 0.3495; 0.7492 0.6940 0.3495; 0.9992 0.9976 0.3129; 0.4992 0.9976 0.3129; 0.4992 0.4972 0.2866; 0.9992 0.4972 0.2866; 0.2492 0.1825 0.2455; 0.7492 0.1825 0.2455; 0.7492 0.8112 0.2455; 0.2492 0.8112 0.2455; 0.9993 0.4963 0.2084; 0.4993 0.4963 0.2084", "Sn": "0.7538 0.0023 0.7559; 0.2446 0.0022 0.7559; 0.4992 0.5021 0.7467; 0.4992 0.0013 0.6528; 0.9992 0.0013 0.6526; 0.7489 0.5013 0.6482; 0.2495 0.5013 0.6482; 0.2492 0.0001 0.5520; 0.7492 0.0001 0.5520; 0.9992 0.5000 0.5487; 0.4992 0.5000 0.5487; 0.9992 0.9990 0.4519; 0.4992 0.9990 0.4519; 0.7492 0.4990 0.4483; 0.2492 0.4990 0.4483; 0.2492 0.9978 0.3526; 0.7492 0.9978 0.3526; 0.4992 0.4978 0.3472; 0.9992 0.4978 0.3472; 0.4992 0.9969 0.2536; 0.9992 0.9969 0.2536; 0.2493 0.4968 0.2432; 0.7493 0.4968 0.2432", "Ge": "0.9992 0.5020 0.7429"}}, "run_times": ["a crystal's r²SCAN+rVV10 relaxation in VASP, with steps from PET-MAD, 2 runs (6 atoms): 398 to 529 s each on 16 vCPUs (AMD EPYC, Intel Xeon).", "a search of the faces with the learned potential PET-MAD, 4 runs (36 to 72 atoms): 105 to 244 s each on 16 vCPUs (Intel Xeon).", "a film's r²SCAN+rVV10 relaxation in VASP, with steps from PET-MAD (36 atoms): 1,744 s on 16 vCPUs (AMD EPYC).", "a film's r²SCAN+rVV10 relaxation in VASP, with steps from PET-MAD, 10 runs (72 atoms): 1,219 to 3,120 s each on 32 vCPUs (AMD EPYC, Intel Xeon).", "a search of the dopants' sites with the learned potential PET-MAD, 6 runs (72 atoms): 105 to 145 s each on 32 vCPUs (AMD EPYC, Intel Xeon).", "a search of the dopants' sites with the learned potential PET-MAD, 2 runs (72 atoms): 15 to 20 s each on 8 vCPUs (AMD EPYC).", "a film's single points in VASP, in r²SCAN+rVV10, r²SCAN, PBEsol and the LDA, with Bader's charges by critic2, 4 runs (72 atoms): 2,121 to 3,406 s each on 32 vCPUs (AMD EPYC, Intel Xeon).", "a film's one-shot HSE06 single point in VASP, after one in r²SCAN+rVV10, 4 runs (72 atoms): 4,082 to 6,265 s each on 32 vCPUs (AMD EPYC, Intel Xeon).", "a crystal's single points in VASP, in r²SCAN+rVV10, r²SCAN, PBEsol and the LDA, with Bader's charges by critic2 (12 atoms): 449 s on 8 vCPUs (AMD EPYC).", "a crystal's one-shot HSE06 single point in VASP, after one in r²SCAN+rVV10, 3 runs (6 to 12 atoms): 301 to 900 s each on 16 vCPUs (AMD EPYC, Intel Xeon).", "a crystal's single points in VASP, in r²SCAN+rVV10, r²SCAN, PBEsol and the LDA, with Bader's charges by critic2, 2 runs (6 atoms): 265 to 300 s each on 16 vCPUs (Intel Xeon)."]}